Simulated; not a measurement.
{"formula": "Cu3Ta7O19", "space_group": "P6_3/m", "property": "core-level binding energy in X-ray photoemission", "of": {"line": "Cu 2p3/2"}, "method": {"name": "HSE06 without the valence electrons' spin–orbit coupling, with a core electron taken out of one atom in a supercell of 174 atoms, and the valence electrons relaxed (ΔSCF)", "program": "dft", "known_error": "In our tests without moments, this calculation in HSE06 put 15 measured lines of elements past Ti too low by 0.4 to 2.8 eV, so only differences between one element's crystals should be set against measurements."}, "notes": ["The hole leaves the supercell charged. The DFT code adds 0.22 eV for its periodic images, with the electrons' permittivity of 5.9 to 6.3 that it gives in r²SCAN.", "Counted from the valence band's top, an energy tells as much of that top as of the atom's charge, and a spectrum that is counted from the Fermi level would lie higher.", "The energies are the calculation's own, with no measured line to set their scale. In the supercell, the DFT code's search for a lower state of the electrons was off. Satellites, vibrations and surfaces are left out.", "The remaining notes are on the crystal's structure and ground state.", "r²SCAN binds monovalent Cu in oxides too weakly against divalent Cu and the metal, by about 0.1 eV for each Cu atom in our test against measurement. So it makes Cu₂O unstable against CuO and Cu, though the real one is stable.", "r²SCAN puts Cu's and Ag's filled d levels too high, so such a compound's gap is typically 0.8 to 1.5 eV too narrow, and can close."], "values": {"binding_energy_from_the_valence_band_top_eV": 929.25, "counted_from": "the valence band's top"}, "structure": {"cell": {"a": 6.229, "c": 20.213}, "sites": [["Cu", "6g", 0.5, 0, 0], ["Ta", "2b", 0, 0, 0], ["Ta", "12i", 0.0295, 0.3354, 0.1566], ["O", "4e", 0, 0, 0.1623], ["O", "4f", "1/3", "2/3", 0.1376], ["O", "6h", 0.0749, 0.362, 0.25], ["O", "12i", 0.029, 0.2773, 0.0563], ["O", "12i", 0.0855, 0.4196, 0.6543]], "relaxed_in": "r²SCAN", "starting_structure": "a calculated one from the Materials Project"}, "ground_state": {"method": "r²SCAN", "program": "dft", "energy_above_hull_meV_per_atom": 20, "magnetic_order": "none"}, "notes_on_the_results": {"notes": ["The same calculation in plain r²SCAN gives 935.30 eV. Part of that difference is the core's own, and alike in all of the element's crystals."]}, "run_times": {"this_property": ["HSE06 single point (58 atoms, 12 k-points): 70 s on 16 vCPUs (AMD EPYC).", "r²SCAN DFPT permittivity and Born charges with their ground state (58 atoms, 50 k-points, further k-points of its own for the field's response): 2.8 min on 16 vCPUs (AMD EPYC).", "pydefect, image-charge correction: 2 s on 4 vCPUs (AMD EPYC).", "HSE06 ΔSCF core-level binding energy from a ground state and a spin-polarised core-hole run (174 atoms, 4 k-points): 4.2 h on 32 vCPUs (Intel Xeon).", "r²SCAN single point (58 atoms, 12 k-points): 22 s on 4 vCPUs (AMD EPYC).", "r²SCAN ΔSCF core-level binding energy from a ground state and a spin-polarised core-hole run (174 atoms, 4 k-points): 9.5 min on 16 vCPUs (AMD EPYC).", "Together these used 137 vCPU-hours."]}}